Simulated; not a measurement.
{"reaction": "[Ni(H₂O)₆]²⁺ + C₂H₆O₇P₂²⁻ ⇌ [Ni(C₂H₆O₇P₂)(H₂O)₄] + 2 H₂O", "what": "Binding of C₂H₆O₇P₂²⁻, to give Ni(II) with 1 × 1-hydroxyethane-1,1-diphosphonate, at a net charge of 0", "ligand": {"name": "1-hydroxyethane-1,1-diphosphonate", "as_a_neutral_molecule": "C₂H₈O₇P₂", "SMILES_without_its_movable_protons,_and_with_its_donors_numbered": "[O-:1]P([O-:2])(=[O:3])C(C)([O-:7])P([O-:4])([O-:5])=[O:6]"}, "about": "An equilibrium in water at 25 °C and infinite dilution, of the sort that decides what wet etches, cleans and polishes dissolve and keep in solution. A complex here has one central atom, and is given in its lowest form found, with whatever number of bound waters that has. Ions and ligands are crossed to fill series, so many of these species would really precipitate, polymerise or react further, or form too slowly to be seen, and none of that is considered.", "series": ["Binding of C₂H₆O₇P₂²⁻, to give M(II) with 1 × 1-hydroxyethane-1,1-diphosphonate, at a net charge of 0", "Binding of L, with a charge of −2, to give Ni(II) with 1 × L, at a net charge of 0", "Binding of C₂H₆O₇P₂²⁻, to give Ni(II) with n × 1-hydroxyethane-1,1-diphosphonate, at a net charge of +2 − 2n"], "method": {"solvent": "There are two models of the water, both inside a continuum. The fuller one gives each solute 12 explicit outer waters, beyond any that are bound to its centre. The other has no outer waters. The continuum has no hydrogen bonds, and hydrates small or highly charged ions too weakly, so without outer waters a reaction that neutralises charge is often too favourable by many powers of ten.", "structures": "The learned potential OrbMol-v2, with a cheap continuum and corrections from DFT, searched the number of bound waters, the donors, the protons' places, the shape and the conformation. The lowest forms were then relaxed in B3LYP-D4 by PySCF, in C-PCM water with SMD's radii, with def2-SVP on H to F, def2-TZVP on heavier atoms (less the main groups' f functions), and diffuse functions on N, chalcogens and halogens. They were ranked by their free energy in ωB97M-V, the main method, less 8 kJ/mol for each bound water, which is our estimate of its gain from outer waters. The lowest was given outer waters, as were any close second and any likely form with one or two more bound waters, which may last only among outer ones. The lowest of those was then taken, by that method and the potential's vibrations, or by DFT's own where those were in doubt. It's used in every method. The model with no outer waters uses the form from which that cluster was begun, which needn't be its own lowest. Except under its clusters, a species is described below as it is with no outer waters.", "outer_waters": "The learned potential searched about 250 arrangements of the outer waters on that form, and B3LYP-D4 relaxed the whole of the likeliest cluster in which the solute keeps its protons and ligands. Its vibrations are from one-sided differences of DFT's forces, less the potential's estimate of their anharmonic error. A solute X has the chemical potential of X(H₂O)₁₂, less that of (H₂O)₁₂ at a twelfth of the liquid's concentration. One minimum so stands for the liquid's many arrangements. Bound waters may come off as it relaxes, which leaves more than 12 outer ones, and those further ones are subtracted at water's own chemical potential. The solute's conformation isn't searched again among the waters, so it may keep an inner hydrogen bond that they would really open. A free ligand, or an ion with only water's ligands, usually has the mean of two or three independent searches. Any CCSD(T) value with outer waters is ωB97M-V's, plus what CCSD(T) changes in the reaction without them, in which each proton is for this counted as H₃O⁺ less H₂O. There is none if a species has another form among the waters.", "free_energies": "All methods share the terms for nuclear motion: a rigid rotor with B3LYP-D4's unscaled harmonic vibrations, from differences of its forces, with Grimme's free-rotor entropy for modes under about 100 cm⁻¹. Small imaginary wavenumbers, which waters' nearly free turns often give, count as real. The terms include the spin's multiplicity and the symmetry number, which for a complex and its clusters is that of its donors on the nearest ideal polyhedron, halved if it's chiral and its ligand isn't. A linear complex has the whole molecule's, if that is larger. Other forms, conformers and orbital degeneracy aren't counted. Solutes are at 1 mol/L, and water is the pure liquid.", "open_forms": "Where one of the free ligand's lowest forms was closed by a hydrogen bond from an acidic OH, its open conformers were searched too, and the lowest was also given outer waters, unless it lay far higher.", "energies": "Final energies are single points by PySCF, in the def2-TZVPD basis with density fitting, in SMD's continuum of water at 25 °C, with SMD18's radii for Br and I and at least 2 Å for each metal. Elements past Kr have def2's scalar-relativistic core potentials, and there is no other relativity, no spin–orbit coupling and no counterpoise correction. The second continuum is C-PCM, with 1.2 times the van der Waals radii (1.32 Å for H, and at least 2.4 Å for metals) and no surface tensions. The values in a vacuum are on the same structures. There most ions with two or more negative charges don't bind their last electrons, which only the basis holds in. Open shells are unrestricted. Several fillings of the centre's open shell were tried where its levels lie close. ", "water": "With outer waters, a water molecule's chemical potential is the step from (H₂O)₁₂ to (H₂O)₁₃, by the means of about 16 searches of each. Without them, it's that of one molecule in the continuum, at 55.34 mol/L.", "properties": "Charges, spins and Wiberg's bond orders are of ωB97M-V's orbitals in SMD, in intrinsic atomic orbitals that are built on the free atoms' Hartree–Fock orbitals. The frontier levels are that calculation's too, where the lowest empty one is often a diffuse state, and the dipole is about the centre of mass.", "tests": "Of 464 species that were searched again with twice the starts, 13 came out over 14 kJ/mol lower with outer waters, which is 2.5 powers of ten in a constant, and 13 as much higher. The largest fall was 25 kJ/mol. Of 925 searches of outer waters on ions that had several, 1 ended over 25 kJ/mol above their middle one, or the lower of two. Such a stray is left out, but wouldn't be noticed in a complex with a ligand, which nearly always has only one. In 189 reactions with no outer waters, ωB97M-V/def2-QZVPPD was 2.9 kJ/mol from the main method on average (4.2% of their free energies' mean size). In 189 reactions with no outer waters, ωB97M-V by Psi4 was 0.9 kJ/mol from the main method on average (1.3% of their free energies' mean size).", "runs": "The runs below include those on rival forms, whose warnings needn't apply to the forms that are used."}, "results": [{"model": "with 12 outer waters", "equation": "[Ni(H₂O)₆]²⁺ + C₂H₆O₇P₂²⁻ ⇌ [Ni(C₂H₆O₇P₂)(H₂O)₄] + 2 H₂O", "known_error": "Against 553 binding constants that were measured, or follow from measured constants, ωB97M-V's values with 12 outer waters were 2.5 powers of ten off on average (50% of their mean size), with a mean error of +1.8. The other methods' average misses were: PBE0-D3(BJ) 3.3, r²SCAN-D4 2.9, CCSD(T) 2.5 (on 131). Between like-charged cases that differ only in the ion or the ligand, the 2741 changes were off by 67% of their measured mean size, and 92% of the 1754 of a power of ten or more had the right sign. Within one oxidation state, the 2708 changes were off by 67% of their measured mean size, and 92% of the 1736 of a power of ten or more had the right sign. The check of ωB97M-V, whose marks were 2 powers of ten, 50% and 85%, was missed. For the 172 with a ligand that we class, like this one, as binding by two donors, the mean error was +2.3, with a standard deviation of 1.8. For the 77 with this case's charges, the mean error was +2.1, with a standard deviation of 2.1. For the 43 with this ion, the mean error was +3.4, with a standard deviation of 2.5. For the 5 with this ligand, the mean error was +2.5, with a standard deviation of 1.8.", "scatter": "Independent searches of one solute's outer waters scatter by about 6 kJ/mol, which here is a standard deviation of about 1.3 in the value.", "log₁₀ K of binding": {"ωB97M-V": 7.7, "PBE0-D3(BJ)": 10.4, "r²SCAN-D4": 8.8}, "agreement": "The 3 methods agree in sign, and span 2.7, or 35% of ωB97M-V's value. They share the structures and the model of the water, whose errors aren't in that spread."}, {"model": "with no outer waters", "equation": "[Ni(H₂O)₆]²⁺ + C₂H₆O₇P₂²⁻ ⇌ [Ni(C₂H₆O₇P₂)(H₂O)₄] + 2 H₂O", "known_error": "Against 553 binding constants that were measured, or follow from measured constants, ωB97M-V's values with no outer waters were 9.3 powers of ten off on average (185% of their mean size), with a mean error of +9.3. The other methods' average misses were: PBE0-D3(BJ) 10.0, r²SCAN-D4 10.1, LC-ωPBE-D3(BJ) 10.4, CCSD(T) 9.1 (on 188). Between like-charged cases that differ only in the ion or the ligand, the 2741 changes were off by 121% of their measured mean size, and 93% of the 1754 of a power of ten or more had the right sign. Within one oxidation state, the 2708 changes were off by 120% of their measured mean size, and 93% of the 1736 of a power of ten or more had the right sign. The check of ωB97M-V, whose marks were 2 powers of ten, 50% and 85%, was missed. For the 172 with a ligand that we class, like this one, as binding by two donors, the mean error was +9.8, with a standard deviation of 4.6. For the 77 with this case's charges, the mean error was +10.2, with a standard deviation of 3.4. For the 43 with this ion, the mean error was +9.3, with a standard deviation of 5.4. For the 5 with this ligand, the mean error was +17.5, with a standard deviation of 4.3.", "log₁₀ K of binding": {"ωB97M-V": 15.6, "PBE0-D3(BJ)": 16.2, "r²SCAN-D4": 16.2, "LC-ωPBE-D3(BJ)": 16.2}, "agreement": "The 4 methods agree in sign, and span 0.6, or 4% of ωB97M-V's value. They share the structures and the model of the water, whose errors aren't in that spread.", "in_another_continuum": {"ωB97M-V in C-PCM": 24.0}}], "free_energy's_parts_kJ_per_mol": {"ωB97M-V energy in a vacuum": -1609.5, "ωB97M-V SMD solvation": 1525.2, "B3LYP-D4 nuclear motion, with spin and symmetry": -4.5, "total with no outer waters": -88.8, "ωB97M-V change to the model with outer waters": 44.8, "total with 12 outer waters": -44.0}, "species": [{"species": "[Ni(H₂O)₆]²⁺", "spin": "triplet", "spins_tried": ["triplet"], "ωB97M-V_⟨S²⟩": 2.003, "coordination_number": 6, "shape": "octahedral", "bonds_to_the_centre": [{"donor": "H₂O", "B3LYP-D4_lengths_Å": [2.083, 2.084, 2.085, 2.086, 2.086, 2.088], "ωB97M-V_bond_orders": [0.17, 0.17, 0.17, 0.17, 0.17, 0.16]}], "ωB97M-V_charges_e": {"Ni": 1.42, "H₂O, on average": 0.1}, "ωB97M-V_spin_on_the_centre": 1.78, "most_positive_proton": {"on": "O", "ωB97M-V_charge_e": 0.436, "B3LYP-D4_bond_length_Å": 0.972}, "ωB97M-V_levels_eV": {"highest filled": -11.33, "lowest empty": 0.349}, "ωB97M-V_dipole_D": 3.65, "ωB97M-V_SMD_solvation_energy_kJ_per_mol": -916.6, "B3LYP-D4_zero_point_energy_kJ_per_mol": 390.5, "B3LYP-D4_symmetric_stretch_of_the_bonds_to_the_centre_cm⁻¹": 361, "symmetry_number": 24, "searched": {"relaxations by the learned potential": 264, "constitutions ranked by DFT": 7, "forms that DFT began to relax": 5}, "its_clusters_with_outer_waters": [{"hydrogen_bonds_given_to_the_outer_waters": 12, "hydrogen_bonds_taken_from_them": 6, "ωB97M-V_charge_on_them_e": 0.51, "B3LYP-D4_bonds_to_the_centre_Å": {"H₂O": [2.1, 2.103, 2.104, 2.112, 2.113, 2.114]}, "ωB97M-V_chemical_potential_less_that_with_no_outer_waters_kJ_per_mol": -19.2}, {"hydrogen_bonds_given_to_the_outer_waters": 12, "hydrogen_bonds_taken_from_them": 5, "ωB97M-V_charge_on_them_e": 0.55, "B3LYP-D4_bonds_to_the_centre_Å": {"H₂O": [2.098, 2.099, 2.101, 2.102, 2.119, 2.124]}, "ωB97M-V_chemical_potential_less_that_with_no_outer_waters_kJ_per_mol": -19.9}, {"hydrogen_bonds_given_to_the_outer_waters": 12, "hydrogen_bonds_taken_from_them": 5, "ωB97M-V_charge_on_them_e": 0.56, "B3LYP-D4_bonds_to_the_centre_Å": {"H₂O": [2.079, 2.094, 2.108, 2.108, 2.121, 2.14]}, "ωB97M-V_chemical_potential_less_that_with_no_outer_waters_kJ_per_mol": -19.3}]}, {"species": "C₂H₆O₇P₂²⁻", "spin": "singlet", "the_ligands'_movable_protons_are_on": {"phosphoryl O": 2, "alcohol O": 1}, "most_positive_proton": {"on": "O", "ωB97M-V_charge_e": 0.421, "B3LYP-D4_bond_length_Å": 0.972}, "ωB97M-V_most_negative_donor's_charge_e": -1.14, "ωB97M-V_levels_eV": {"highest filled": -9.209, "lowest empty": 0.97}, "ωB97M-V_dipole_D": 12.96, "ωB97M-V_SMD_solvation_energy_kJ_per_mol": -886.7, "B3LYP-D4_zero_point_energy_kJ_per_mol": 276.3, "symmetry_number": 1, "searched": {"relaxations by the learned potential": 528, "constitutions ranked by DFT": 3, "forms that DFT began to relax": 5}, "other_forms": [{"form": "C₂H₆O₇P₂²⁻", "spin": "singlet", "the_ligands'_movable_protons_are_on": {"phosphoryl O": 2, "alcohol O": 1}, "conformation": "closed by a hydrogen bond from an acidic OH to another of its oxygens", "free_energy_above_it_with_no_outer_waters_kJ_per_mol": {"ωB97M-V": -16.5, "PBE0-D3(BJ)": -21.4, "r²SCAN-D4": -20.1, "LC-ωPBE-D3(BJ)": -18.7}}], "forms_compared_with_outer_waters": {"about": "Each is from its own search, and as DFT left it. Their free energies are by ωB97M-V and the learned potential's vibrations, and are unsure by about 10 kJ/mol. ", "forms": [{"form": "C₂H₆O₇P₂²⁻", "spin": "singlet", "the_ligands'_movable_protons_are_on": {"phosphoryl O": 2, "alcohol O": 1}, "free_energy_kJ_per_mol": 0}, {"form": "C₂H₆O₇P₂²⁻", "spin": "singlet", "the_ligands'_movable_protons_are_on": {"phosphoryl O": 2, "alcohol O": 1}, "conformation": "closed by a hydrogen bond from an acidic OH to another of its oxygens", "free_energy_kJ_per_mol": 5}]}, "its_clusters_with_outer_waters": [{"hydrogen_bonds_given_to_the_outer_waters": 3, "hydrogen_bonds_taken_from_them": 12, "ωB97M-V_charge_on_them_e": -0.51, "ωB97M-V_chemical_potential_less_that_with_no_outer_waters_kJ_per_mol": -48.8}, {"hydrogen_bonds_given_to_the_outer_waters": 3, "hydrogen_bonds_taken_from_them": 10, "ωB97M-V_charge_on_them_e": -0.44, "ωB97M-V_chemical_potential_less_that_with_no_outer_waters_kJ_per_mol": -50.6}, {"hydrogen_bonds_given_to_the_outer_waters": 2, "hydrogen_bonds_taken_from_them": 11, "ωB97M-V_charge_on_them_e": -0.51, "ωB97M-V_chemical_potential_less_that_with_no_outer_waters_kJ_per_mol": -40.6}]}, {"species": "[Ni(C₂H₆O₇P₂)(H₂O)₄]", "spin": "triplet", "spins_tried": ["triplet"], "ωB97M-V_⟨S²⟩": 2.003, "coordination_number": 6, "shape": "octahedral", "opposite_each_other": ["H₂O and H₂O", "H₂O and phosphoryl O of C₂H₆O₇P₂", "H₂O and phosphoryl O of C₂H₆O₇P₂"], "bonds_to_the_centre": [{"donor": "phosphoryl O of C₂H₆O₇P₂", "B3LYP-D4_lengths_Å": [2.074, 2.079], "ωB97M-V_bond_orders": [0.18, 0.17]}, {"donor": "H₂O", "B3LYP-D4_lengths_Å": [2.099, 2.101, 2.102, 2.102], "ωB97M-V_bond_orders": [0.17, 0.17, 0.15, 0.15]}], "ωB97M-V_charges_e": {"Ni": 1.39, "C₂H₆O₇P₂": -1.6, "H₂O, on average": 0.05}, "ωB97M-V_spin_on_the_centre": 1.78, "the_ligands'_movable_protons_are_on": {"phosphoryl O": 2, "alcohol O": 1}, "most_positive_proton": {"on": "O", "ωB97M-V_charge_e": 0.435, "B3LYP-D4_bond_length_Å": 0.973}, "ωB97M-V_levels_eV": {"highest filled": -9.734, "lowest empty": 0.572}, "ωB97M-V_dipole_D": 15.16, "ωB97M-V_SMD_solvation_energy_kJ_per_mol": -216.5, "B3LYP-D4_zero_point_energy_kJ_per_mol": 545.1, "symmetry_number": 2, "searched": {"relaxations by the learned potential": 924, "constitutions ranked by DFT": 87, "forms that DFT began to relax": 13}, "other_forms": [{"form": "[Ni(C₂H₆O₇P₂)(H₂O)₅]", "spin": "triplet", "shape": "octahedral", "donors": {"phosphoryl O of C₂H₆O₇P₂": 1, "H₂O": 5}, "the_ligands'_movable_protons_are_on": {"phosphoryl O": 2, "alcohol O": 1}, "free_energy_above_it_with_no_outer_waters_kJ_per_mol": {"ωB97M-V": 24.4, "PBE0-D3(BJ)": 19.4, "r²SCAN-D4": 20.1, "LC-ωPBE-D3(BJ)": 23.7}}, {"form": "[Ni(C₂H₆O₇P₂)(H₂O)₃]", "spin": "triplet", "shape": "octahedral", "donors": {"phosphoryl O of C₂H₆O₇P₂": 2, "alcohol OH of C₂H₆O₇P₂": 1, "H₂O": 3}, "the_ligands'_movable_protons_are_on": {"phosphoryl O": 2, "alcohol O, bound to the centre": 1}, "free_energy_above_it_with_no_outer_waters_kJ_per_mol": {"ωB97M-V": 9.4, "PBE0-D3(BJ)": 9.7, "r²SCAN-D4": 14.6, "LC-ωPBE-D3(BJ)": 4.6}}], "B3LYP-D4_harmonic_wavenumbers_cm⁻¹": "8i 33 42 78 83 121 128 134 144 151 163 167 173 192 196 211 216 234 237 250 267 280 292 304 311 324 332 338 343 344 384 391 404 417 445 451 452 458 479 497 525 539 570 587 599 615 627 786 837 845 889 924 938 977 982 1033 1058 1080 1114 1134 1159 1166 1329 1384 1433 1447 1574 1577 1595 1599 3044 3130 3147 3228 3284 3684 3736 3745 3747 3751 3798 3799 3822 3827", "B3LYP-D4_atoms_Å": "Ni 0.000 0.000 0.000; O -0.659 1.869 -0.629; P -1.753 1.961 -1.675; O -1.865 3.477 -2.185; O -1.607 1.097 -2.897; C -3.376 1.515 -0.890; C -4.149 2.726 -0.371; O -4.184 0.842 -1.869; P -3.039 0.314 0.487; O -1.966 -0.659 0.017; O -2.771 1.008 1.791; O -4.431 -0.473 0.651; H -3.543 3.303 0.340; H -5.068 2.401 0.139; H -4.425 3.378 -1.213; O 0.234 -0.637 -1.989; O -0.127 0.704 1.973; O 0.619 -1.878 0.713; O 2.000 0.647 -0.037; H -1.779 4.155 -1.492; H -3.587 0.434 -2.521; H -4.768 -0.850 -0.181; H -0.428 -0.105 -2.505; H -0.030 -1.564 -2.101; H 0.104 0.017 2.618; H -1.101 0.875 2.098; H -0.124 -2.503 0.738; H 1.298 -2.310 0.170; H 2.536 0.206 -0.716; H 2.474 0.501 0.798", "its_clusters_with_outer_waters": [{"hydrogen_bonds_given_to_the_outer_waters": 7, "hydrogen_bonds_taken_from_them": 7, "ωB97M-V_charge_on_them_e": 0.15, "B3LYP-D4_bonds_to_the_centre_Å": {"phosphoryl O of C₂H₆O₇P₂": [2.086, 2.087], "H₂O": [2.102, 2.102, 2.107, 2.117]}, "ωB97M-V_chemical_potential_less_that_with_no_outer_waters_kJ_per_mol": -39.4}], "the_first_cluster's_B3LYP-D4_atoms_Å": "Ni 0.000 0.000 0.000; O -0.275 2.026 -0.420; P -1.318 2.479 -1.439; O -1.174 4.031 -1.695; O -1.261 1.712 -2.750; C -3.006 2.310 -0.705; C -3.338 3.478 0.223; O -3.974 2.329 -1.758; P -3.086 0.695 0.244; O -2.041 -0.245 -0.353; O -2.939 0.941 1.724; O -4.527 0.111 -0.029; H -2.572 3.594 1.001; H -4.308 3.306 0.712; H -3.396 4.408 -0.359; O 0.346 -0.360 -2.057; O -0.281 0.494 2.024; O 0.206 -2.054 0.419; O 2.055 0.270 0.353; H -0.295 4.303 -2.147; H -3.769 1.646 -2.416; H -4.681 -0.276 -0.962; H -0.169 0.367 -2.485; H -0.082 -1.198 -2.369; H -0.185 -0.309 2.584; H -1.236 0.741 2.090; H -0.593 -2.531 0.080; H 0.999 -2.469 -0.017; H 2.591 -0.036 -0.418; H 2.363 -0.251 1.110; O 1.115 4.566 -2.780; H 1.102 3.867 -3.478; H 1.648 4.179 -2.044; O 3.008 -0.709 -1.992; H 3.621 -0.355 -2.654; H 2.092 -0.501 -2.295; O -4.915 -0.857 -2.392; H -4.089 -0.700 -2.930; H -5.011 -1.821 -2.346; O -2.675 -0.419 -3.826; H -2.103 -1.188 -3.615; H -2.196 0.353 -3.448; O -2.973 -1.508 3.133; H -2.018 -1.718 3.212; H -2.998 -0.643 2.665; O -0.199 -2.030 3.106; H 0.071 -2.252 2.183; H 0.438 -2.455 3.699; O 2.114 3.385 -0.507; H 1.288 2.851 -0.416; H 2.826 2.729 -0.550; O 0.664 2.489 -4.552; H -0.043 2.157 -3.946; H 1.341 1.795 -4.546; O -2.195 -2.895 -0.547; H -2.805 -3.247 0.146; H -2.315 -1.912 -0.506; O -3.826 -3.564 1.548; H -4.767 -3.439 1.350; H -3.580 -2.797 2.129; O -1.019 -2.525 -2.959; H -1.466 -2.916 -2.174; H -0.630 -3.260 -3.456; O 2.420 -3.087 -0.725; H 2.752 -2.341 -1.275; H 2.239 -3.804 -1.351"}], "run_times": ["a search by a learned potential (OrbMol-v2, with a cheap continuum), with single points by B3LYP-D4 in C-PCM water in PySCF, 2 runs (3 to 19 atoms): 18 to 114 s each on 8 vCPUs (AMD EPYC, Intel Xeon).", "relaxation of the likeliest forms by B3LYP-D4 in C-PCM water, in PySCF, 3 runs (17 to 19 atoms): 205 to 481 s each on 8 vCPUs (AMD EPYC).", "a search by a learned potential (OrbMol-v2, with a cheap continuum), with single points and forces by B3LYP-D4 in C-PCM water in PySCF (19 atoms): 189 s on 8 vCPUs (AMD EPYC).", "relaxation of the likeliest forms by B3LYP-D4 in C-PCM water, in PySCF (3 atoms): 17 s on 4 vCPUs (AMD EPYC).", "vibrations by B3LYP-D4 in C-PCM water, in PySCF (3 atoms): 5 s on 4 vCPUs (AMD EPYC).", "def2-TZVPD single points in PySCF, in four functionals in SMD water, and in ωB97M-V also in C-PCM and a vacuum, 10 runs (3 to 19 atoms): 11 to 517 s each on 4 vCPUs (AMD EPYC).", "vibrations by B3LYP-D4 in C-PCM water, in PySCF, 3 runs (17 to 19 atoms): 258 to 328 s each on 16 vCPUs (AMD EPYC).", "a search of outer waters by a learned potential (OrbMol-v2, with a cheap continuum), 10 runs (53 to 66 atoms): 618 to 1,604 s each on 32 vCPUs (AMD EPYC, Intel Xeon).", "relaxation with outer waters by B3LYP-D4 in C-PCM water, in PySCF, 9 runs (53 to 55 atoms): 677 to 1,436 s each on 16 vCPUs (AMD EPYC, Intel Xeon).", "vibrations with outer waters by B3LYP-D4 in C-PCM water, in PySCF, 22 runs (53 to 66 atoms): 1,627 to 5,296 s each on 32 vCPUs (AMD EPYC, Intel Xeon).", "def2-TZVPD single points in PySCF, in three functionals in SMD water, 3 runs (55 atoms): 1,381 to 1,486 s each on 16 vCPUs (AMD EPYC, Intel Xeon).", "a search by a learned potential (OrbMol-v2, with a cheap continuum), with single points by B3LYP-D4 in C-PCM water in PySCF, 2 runs (17 to 33 atoms): 123 to 1,019 s each on 16 vCPUs (AMD EPYC).", "a search by a learned potential (OrbMol-v2, with a cheap continuum), with single points and forces by B3LYP-D4 in C-PCM water in PySCF, 3 runs (17 to 33 atoms): 117 to 2,020 s each on 16 vCPUs (AMD EPYC, Intel Xeon).", "def2-TZVPD single points in PySCF, in three functionals in SMD water, 6 runs (53 atoms): 619 to 843 s each on 32 vCPUs (AMD EPYC, Intel Xeon).", "relaxation of the likeliest forms by B3LYP-D4 in C-PCM water, in PySCF, 3 runs (30 to 33 atoms): 738 to 2,075 s each on 16 vCPUs (AMD EPYC, Intel Xeon).", "def2-TZVPD single points in PySCF, in four functionals in SMD water, and in ωB97M-V also in C-PCM and a vacuum, 6 runs (27 to 33 atoms): 1,473 to 2,093 s each on 8 vCPUs (AMD EPYC).", "vibrations by B3LYP-D4 in C-PCM water, in PySCF, 4 runs (27 to 33 atoms): 1,028 to 1,851 s each on 32 vCPUs (AMD EPYC, Intel Xeon).", "relaxation with outer waters by B3LYP-D4 in C-PCM water, in PySCF (66 atoms): 2,515 s on 32 vCPUs (AMD EPYC).", "def2-TZVPD single points in PySCF, in three functionals in SMD water (66 atoms): 1,363 s on 60 vCPUs (AMD EPYC)."]}